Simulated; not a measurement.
{"formula": "CsFe3(SeO3)2F6", "space_group": "P-3m1", "property": "lattice thermal conductivity", "of": {"temperature_K": 300}, "method": {"name": "the phonons' Boltzmann equation with three-phonon, four-phonon and isotope scattering but none by spins, and wave-like tunnelling between branches, on forces from r²SCAN+U", "program": "The DFT code, phono3py 4.13 and FourPhonon 1.3, with our own scripts for the force constants", "known_error": "In our test of r²SCAN near 300 K on 44 crystals that are bonded in three dimensions, it lay typically 13% above single crystals' measured values and 50% above polycrystals', and one in ten was off by a factor of 2. None of those was a metal or a magnet, or held hydrogen."}, "notes": ["The crystal is taken as perfectly ordered, and any mixing of its elements on one kind of site, as in a solid solution, would usually lower the conductivity, and greatly if their masses differ widely.", "The conductivity is a mean over directions, for the perfect lattice as it is at 0 K, whether or not that survives to this temperature.", "The force constants were fitted to the forces in 78 randomly displaced supercells, with Born charges found by perturbation theory with PBEsol+U, on the crystal as relaxed in that, with a U of 3.5 eV on Fe.", "The forces are those of the ferrimagnetic state that was calculated, at 0 K. Heat that the spins carry is left out, and so is their scattering of phonons. That scattering would lower the lattice's part, above all where the spins are disordered. In our test at 300 K, MnF₂, MnO and MnTe, and NiO and Fe₂O₃ with a U, came out at 0.7 to 1.4 times their measured conductivities, but Cr₂O₃ at 3.4 times.", "The strongest bonds set the cubic forces' share, which says little of a loosely held atom.", "The carriers' medians are weighted by the heat that each mode carries, and that of the free path needn't be the product of the other two. These medians follow whichever modes still carry the heat, so more scattering can raise them.", "The carriers' speed along a direction is only its part that way, and the figures that name no direction are of the mean.", "Branches are counted from the lowest at each wavevector.", "The phonons' mesh has 405 wavevectors, and a listed mode's share of the heat is that of all its equivalent wavevectors together. The modes nearest Γ also stand for the longer waves that the mesh misses, so their shares, and those of the lowest frequencies, depend on the mesh. The four-phonon rates are sampled at random, so the lifetime and share of a mode that is scattered mostly that way can be far off.", "Tunnelling between branches is in the conductivity, and is left out of the shares of the heat and of the medians.", "An element's sites are numbered in the order in which the structure lists them.", "The heat capacity and the diffusivity too are the vibrations' alone.", "Wavevectors q are in the reciprocal axes of the conventional cell.", "The remaining notes are on the crystal's structure and ground state.", "In our tests on oxides, the gap in r²SCAN with a U missed measured ones by 0.5 eV on average, and was about as often too wide as too narrow.", "r²SCAN+U can choose the wrong magnetic order, or give one to a crystal that really has none."], "caution": "The crystal's structure or ground state is in some doubt; see the notes after the results.", "values": {"conductivity_W_per_m_K": 2.2, "conductivity_by_axis_W_per_m_K": {"a": 3.0, "b": 3.0, "c": 0.51}, "isotopically_pure_conductivity_W_per_m_K": 2.2, "conductivity_in_100_nm_grains_W_per_m_K": 1.9, "conductivity_by_axis_within_one_100_nm_grain_W_per_m_K": {"a": 2.7, "b": 2.7, "c": 0.41}, "frequency_below_which_heat_is_carried_in_100_nm_grains_cm-1": {"50%": 85, "90%": 255}, "percent_of_heat_by_the_lowest_three_branches_in_100_nm_grains": 32, "lattice_thermal_diffusivity_mm2_per_s": 1.0, "isochoric_heat_capacity_MJ_per_m3_K": 2.17, "heat_carriers": {"median_free_path_nm": 5.6, "median_speed_km_per_s": 2.3, "median_lifetime_ps": 2.5, "percent_of_heat_capacity_that_carries_half_the_heat": 2.5}, "heat_carriers_along_the_best_direction": {"median_speed_km_per_s": 2.0, "median_lifetime_ps": 2.4, "percent_of_heat_capacity_that_carries_half_the_heat": 1.9}, "heat_carriers_along_the_worst_direction": {"median_speed_km_per_s": 1.4, "median_lifetime_ps": 15, "percent_of_heat_capacity_that_carries_half_the_heat": 0.11}, "frequency_below_which_heat_is_carried_cm-1": {"50%": 77, "90%": 233}, "percent_of_heat_by_frequency_cm-1": {"0 to 50": 39, "50 to 100": 25, "100 to 150": 14, "150 to 200": 8, "200 to 250": 5, "250 to 300": 3, "300 to 350": 2, "over 350": 4}, "percent_of_heat_by_branch": {"1": 17, "2": 15, "3": 8, "4": 4, "5": 3, "6": 10, "7 to 54": 43}, "modes_that_carry_the_most_heat": [{"branch": 1, "at": "q = (1/9, 0, 0)", "equivalent_wavevectors": 6, "frequency_cm-1": 20, "speed_km_per_s": 3.0, "lifetime_ps": 21, "percent_of_heat": 4.7}, {"branch": 2, "at": "q = (1/9, 0, 0)", "equivalent_wavevectors": 6, "frequency_cm-1": 25, "speed_km_per_s": 2.9, "lifetime_ps": 20, "percent_of_heat": 4.0}, {"branch": 3, "at": "q = (1/9, 0, 0)", "equivalent_wavevectors": 6, "frequency_cm-1": 43, "speed_km_per_s": 3.8, "lifetime_ps": 9.6, "percent_of_heat": 3.5}, {"branch": 2, "at": "q = (1/9, 0, 1/5)", "equivalent_wavevectors": 6, "frequency_cm-1": 27, "speed_km_per_s": 2.5, "lifetime_ps": 22, "percent_of_heat": 2.9}, {"branch": 1, "at": "q = (1/9, 0, 1/5)", "equivalent_wavevectors": 6, "frequency_cm-1": 22, "speed_km_per_s": 2.3, "lifetime_ps": 23, "percent_of_heat": 2.6}, {"branch": 1, "at": "q = (1/9, 1/9, 1/5)", "equivalent_wavevectors": 12, "frequency_cm-1": 36, "speed_km_per_s": 2.5, "lifetime_ps": 9.4, "percent_of_heat": 2.0}, {"branch": 1, "at": "q = (0, 1/9, 1/5)", "equivalent_wavevectors": 6, "frequency_cm-1": 24, "speed_km_per_s": 2.5, "lifetime_ps": 15, "percent_of_heat": 2.0}, {"branch": 3, "at": "q = (0, 1/9, 1/5)", "equivalent_wavevectors": 6, "frequency_cm-1": 45, "speed_km_per_s": 3.4, "lifetime_ps": 7.0, "percent_of_heat": 1.7}], "heat_capacity_weighted_anharmonic_linewidth_percent_of_frequency": 3.9, "cubic_forces_at_classical_thermal_displacements_percent_of_harmonic": 17, "four_phonon_percent_of_heat_carrying_phonons_scattering": 16, "tunnelling_percent_of_conductivity": 21}, "structure": {"cell": {"a": 5.48, "c": 10.598}, "sites": [["Cs", "1a", 0, 0, 0], ["Fe", "1b", 0, 0, 0.5], ["Fe", "2d", "1/3", "2/3", 0.2775], ["Se", "2d", "1/3", "2/3", 0.7436], ["O", "6i", 0.4917, 0.5083, 0.8202], ["F", "6i", 0.1667, 0.8333, 0.3947]], "relaxed_in": "r²SCAN+U (U = 2.5 eV on Fe)", "starting_structure": "a calculated one from the Open Quantum Materials Database"}, "ground_state": {"method": "r²SCAN+U", "program": "dft", "energy_above_hull_meV_per_atom": 0, "magnetic_order": "ferrimagnetic", "kind_of_order_is_decided_in_this_method": false}, "notes_on_the_results": {"notes": ["The conductivity would be 20% higher without four-phonon scattering, and 3% lower in the relaxation-time approximation.", "Our own correction for the longest sound waves, which phono3py's mesh samples poorly, gives 9% of the conductivity.", "The grains' walls are taken to scatter every phonon. The conductivity in grains includes 0.47 W/(m K) of tunnelling, which was calculated again with the walls' scattering added to the modes' widths. The values by axis within one grain include tunnelling.", "Tunnelling isn't calculated again for the mean values without four-phonon scattering and with one isotope of each element, but is held at 0.47 W/(m K).", "By the fitted force constants, the lowest optical mode at Γ is 36 cm⁻¹, moving the atoms mostly perpendicular to c, with 66% of its kinetic energy on F and 34% on O; and the lowest mode of the waves that double the cell, at A, is 26 cm⁻¹, moving the atoms mostly perpendicular to c, with 33% of its kinetic energy on Fe (21% on Fe2 and 11% on Fe1), 29% on Se, 22% on F and 17% on O. Under 40 cm⁻¹ the fit can be off by tens of cm⁻¹, and can hide a weak instability. A mode can be low because its atoms are heavy, so these shares needn't show which atom is held most loosely.", "A separate calculation of its harmonic spectrum, by frozen waves, found no imaginary mode at its own wavevectors.", "The remaining notes are on the crystal's structure and ground state.", "The magnetic order is undecided, since the lowest states are too close to rank with confidence."]}, "run_times": {"this_property": ["Drawing of randomly displaced supercells: 3 s on 4 vCPUs (AMD EPYC).", "r²SCAN+U single point, 82 runs (spin-polarised): from 10 s (54 atoms, 3 k-points) to 55 s (90 atoms, 2×2×2 k-mesh) on 16 vCPUs (AMD EPYC), summing to 30 min.", "PBEsol+U single point, 2 runs (18 atoms, spin-polarised): 16 s (75 k-points) and 26 s (196 k-points) on 4 vCPUs (AMD EPYC).", "PBEsol+U relaxation (18 atoms, 75 k-points, spin-polarised, 6 steps): 14 s on 16 vCPUs (AMD EPYC).", "PBEsol+U single point with band energies, 2 runs (18 atoms, 196 k-points, spin-polarised): 10 s (bands at 20 k-points) and 16 s (bands at 53 k-points) on 16 vCPUs (AMD EPYC).", "PBEsol+U DFPT permittivity and Born charges with their ground state (18 atoms, 75 k-points, further k-points of its own for the field's response, spin-polarised): 50 s on 16 vCPUs (AMD EPYC).", "phono3py and FourPhonon, phonon Boltzmann transport with three-phonon scattering and randomly sampled four-phonon processes, after a fit of force constants to given forces (18 atoms, 405 three-phonon q-points): 3.1 min on 16 vCPUs (AMD EPYC).", "Together these used 9.2 vCPU-hours."]}}